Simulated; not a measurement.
{"subject": "Diffusion of one Co adatom on Pt(111) with a quarter monolayer of C", "series": ["Adatoms on Pt(111) with a quarter monolayer of C, in which the adatom changes", "Co adatoms on Pt(111), with a quarter monolayer of an adsorbate, in which the adsorbate changes"], "substrate": "The cell has Pt₆₄C₄ and one adatom, in 11.10 × 11.10 Å at 60°, and is 23.6 Å high. It was cut from the fcc crystal (a = 3.926 Å in r²SCAN+rVV10), with close-packed rows along x, and its lowest 32 atoms are held. The added element's arrangement is a chosen model, p(2×2) and begun in the fcc hollows, and wasn't compared with others, such as mixed, clustered or misfitted ones. The clean slab was relaxed in each semilocal method, also from one random shake, which found nothing lower by over 0.02 eV. No other reconstruction was tried, whatever the real face does.", "method": {"r²SCAN+rVV10": "Plane-wave PAW in the DFT code, with a cutoff of 570 eV (the middle of a smooth one), 3 × 3 k-points centred on Γ, Gaussian smearing of 0.15 eV extrapolated to zero, and a dipole correction. Spin is collinear, with a free moment. Each site and saddle is converged to 0.03 eV/Å on DFT's own forces, and each saddle's DFT curvature along its path is negative or nearly zero, unless a doubt says otherwise. Forces had an SCF tolerance of 1e-6 eV an atom, which is looser than the default. Each energy had the default, and the program's search for lower electronic states.", "PBEsol": "Converged in the same way at its own lattice constant (-0.2%), with a cutoff of 420 eV. r²SCAN+rVV10's points didn't give its barriers, so it had a search of its own, from those paths.", "RPBE": "Converged in the same way at its own lattice constant (+1.7%), with a cutoff of 420 eV. r²SCAN+rVV10's points didn't give its barriers, so it had a search of its own, from those paths.", "search": "The learned potential PET-OMat-S v1.0.0, corrected to this case's 28 r²SCAN+rVV10 points, proposed the structures. From 11 unlike places it found 4 sites and traced 6 paths between sites. Exchange with the surface's atoms isn't covered. Every energy here is DFT's, but which sites a saddle joins, and the stability of each point in other directions, rest on that corrected potential.", "left_out": "The energies have no zero-point or thermal part, and no spin–orbit coupling. The cell is neutral, and the surface has no defects but those named."}, "known_errors": ["No measurement on a strained, capped, alloyed or partly covered metal was compared. Against 87 measured barriers on flat faces, mostly of metals, r²SCAN+rVV10's median error is 26% (0.08 eV), more often too high than too low, which misses our mark of 20%. Between cases that share an adatom or a substrate and differ by over 0.1 eV, it has the right order in 169 of 186 pairs, with a mean error of 47% of the mean difference. The measurements have errors too, and those of different laboratories sometimes differ severalfold. On the 67 that all three have, the median errors are 25% in r²SCAN+rVV10, 26% in PBEsol and 19% in RPBE.", "Against 26 measured adsorption energies of metal atoms, nearly all on metals, r²SCAN+rVV10's median error is 26% (0.53 eV; always guessing the measured median gives 15%), and it binds too strongly in 21. That misses our mark of 10%.", "A harder search from other starts, begun on another potential, was made for 24 random cases of this sort. It changed none of 31 barriers by over 0.03 eV, and 2 more had a value in only one of the searches. Rearranged structures are only met by chance, and it met one over 0.1 eV below the usual search's lowest in 1 of those cases. In one its lowest site was 1.6 eV (20%) higher.", "In 15 random cases on flat metals, two more layers with a finer k-mesh and more vacuum changed barriers by a mean of 0.01 eV (2% of their mean size) and at most 0.03 eV, and adsorption energies by a mean of 0.04 eV (1% or less of their mean size) and at most 0.14 eV. In 1 case the larger cell gave no barrier. In one more the two cells' lowest sites were unlike structures, 2.8 eV apart.", "In 11 random cases on flat metals, a wider cell changed barriers by a mean of 0.01 eV (3% of their mean size) and at most 0.07 eV, and adsorption energies by a mean of 0.04 eV (1% of their mean size) and at most 0.11 eV. In one more the two cells' lowest sites were unlike structures, 1.1 eV apart."], "meanings": "An adsorption energy is from the clean slab and the free atom, and is negative where the atom binds. A barrier for hopping is the highest saddle on the lowest route that was found from the adatom's lowest site to a copy of it, less that site's energy. A structure counts as rearranged, and not as a site, if an atom of the slab has left its place, or if the adatom lies over 2 Å below where it would touch the slab from above (by covalent radii). The capping C isn't counted in that height, so a site may lie between the caps or under them. At a site the C may have moved to the next hollow, but not off the slab.", "doubts": ["Some of these results are doubtful; see the notes after them."], "energies_eV": {"barrier for hopping, in the easiest direction": {"r²SCAN+rVV10": 0.56, "PBEsol": 0.852, "RPBE": 0.646}, "adsorption energy": {"r²SCAN+rVV10": -4.061, "PBEsol": -4.587, "RPBE": -3.356}}, "agreement_between_methods": ["The barrier for hopping spans 0.292 eV among these 3 methods, or 43% of their mean size.", "The adsorption energy spans 1.231 eV among these 3 methods, or 31% of their mean size.", "They agree on the sign of each energy that more than one of them gives."], "rates_per_second": {"about": "At 25, 100, 250 and 400 °C, for crossing one copy of that saddle from the site that its barrier counts from, by transition-state theory with no tunnelling or recrossing. Every method takes r²SCAN+rVV10's prefactors, which treat the adatom alone, on a held slab, as a quantum harmonic oscillator. The prefactors haven't been checked against measurements, and an error of 0.1 eV in a barrier changes a rate 49-fold at 25 °C and 5.6-fold at 400 °C.", "hopping, in the easiest direction": {"prefactor": "3.6e12, 3.6e12, 3.6e12, 3.6e12 (from vibrations of 2.9, 5.2 and 7.5 THz at the site, and 4.1 and 7.6 THz across the saddle)", "r²SCAN+rVV10": "1.2e3, 9.9e4, 1.5e7, 2.3e8", "PBEsol": "1.4e-2, 1.1e1, 2.2e4, 1.5e6", "RPBE": "4.4e1, 6.8e3, 2.2e6, 5.2e7", "fastest_over_slowest": "8.6e4, 8.8e3, 6.5e2, 1.5e2"}}, "routes_in_r²SCAN+rVV10": {"barrier for hopping, in the easiest direction": "Routes of this height span the whole plane. On the corrected potential one of them has 6 moves, of 0.5, 2.1, 0.5, 0.5, 2.5 and 0.5 Å, and advances by (2.8, -4.8) Å."}, "sites_and_saddles_in_r²SCAN+rVV10": {"lowest site": {"place": "an hcp hollow (above an atom of the second layer)", "nearest_neighbours_A": "1 C at 1.85, 1 Pt at 2.49, 2 Pt at 2.57", "height_over_the_clean_slab's_outermost_atom_A": 0.94, "most_displaced_atom_of_the_slab": "C, by 0.16 Å", "adatom's_Bader_charge_e": 0.73, "adatom's_Hirshfeld_moment_muB": 2.1, "cell's_moment_muB": 6.22, "change_in_the_work_function_eV": -0.72, "atoms_around_the_adatom_A": "Co 0.00 0.00 0.00; C 0.00 1.68 -0.78; Pt 0.00 -1.51 -1.98; Pt -1.45 0.90 -1.92; Pt 1.46 0.90 -1.92; Pt -2.78 -1.44 -1.84; Pt 2.78 -1.44 -1.84; Pt 0.00 3.31 -1.80"}, "saddle of the hop": {"energy_over_the_lowest_site_eV": 0.56, "place": "0.4 Å from the site atop an atom", "nearest_neighbours_A": "1 C at 2.01, 1 Pt at 2.37, 2 Pt at 2.73", "height_over_the_clean_slab's_outermost_atom_A": 0.99, "most_displaced_atom_of_the_slab": "Pt, by 0.45 Å", "adatom's_Bader_charge_e": 0.76, "adatom's_Hirshfeld_moment_muB": 2.2, "cell's_moment_muB": 3.52, "change_in_the_work_function_eV": -0.72, "adatom's_rough_share_of_the_motion_along_the_path": 0.93, "atoms_around_the_adatom_A": "Co 0.00 0.00 0.00; C 1.61 0.94 -0.74; Pt 0.48 0.29 -2.30; Pt -0.87 -2.01 -1.64; Pt -2.18 0.26 -1.63; Pt 1.80 -2.18 -2.11; Pt -0.99 2.65 -2.11; Pt 3.16 0.24 -1.76; Pt 1.78 2.63 -1.76; C -1.03 -3.78 -1.02; C -3.79 1.00 -1.02"}, "other site 1": {"energy_over_the_lowest_site_eV": 0.06, "nearest_neighbours_A": "1 C at 1.91, 1 Pt at 2.48, 1 Pt at 2.52, 1 Pt at 2.65, 1 Pt at 2.77", "height_over_the_clean_slab's_outermost_atom_A": 0.91, "most_displaced_atom_of_the_slab": "Pt, by 0.85 Å", "adatom's_Bader_charge_e": 0.72, "adatom's_Hirshfeld_moment_muB": 2.12, "cell's_moment_muB": 3.18, "change_in_the_work_function_eV": -0.59, "atoms_around_the_adatom_A": "Co 0.00 0.00 0.00; C 0.44 1.70 -0.75; Pt -0.99 1.06 -2.01; Pt 0.42 -1.51 -1.98; Pt -2.16 -1.13 -1.04; Pt 1.88 0.89 -1.82; Pt 0.52 3.37 -1.74; C -2.30 -2.96 -0.96; Pt 3.26 -1.43 -1.85; Pt -3.65 0.90 -1.85"}}, "in_the_other_searches": {"PBEsol": {"lowest site": {"place": "an hcp hollow (above an atom of the second layer)", "nearest_neighbours_A": "1 C at 1.78, 1 Pt at 2.45, 2 Pt at 2.54", "size_of_the_adatom's_moment_muB": 1.69}, "saddle of the easiest hop": {"place": "0.3 Å from an fcc hollow (above no atom of the second layer)", "nearest_neighbours_A": "1 Pt at 2.35, 2 Pt at 2.49", "size_of_the_adatom's_moment_muB": 2.15}}, "RPBE": {"lowest site": {"place": "an hcp hollow (above an atom of the second layer)", "nearest_neighbours_A": "1 C at 1.83, 1 Pt at 2.52, 2 Pt at 2.60", "size_of_the_adatom's_moment_muB": 1.84}, "saddle of the easiest hop": {"place": "0.3 Å from an fcc hollow (above no atom of the second layer)", "nearest_neighbours_A": "1 Pt at 2.43, 1 Pt at 2.54, 1 Pt at 2.55", "size_of_the_adatom's_moment_muB": 2.25}}}, "clean_surface": {"work_function_eV": {"r²SCAN+rVV10": 5.79, "PBEsol": 5.75, "RPBE": 5.55}, "top_layer's_d_band_centre_from_the_Fermi_level_eV": {"r²SCAN+rVV10": {"Pt": -2.78}}}, "free_atom": {"moment_muB": {"r²SCAN+rVV10": 3.0, "PBEsol": 3.0, "RPBE": 3.0}}, "notes_on_the_results": {"doubts": ["For the clean slab, the program warned in r²SCAN+rVV10 that it couldn't rule out a lower magnetic state."]}, "run_times": ["r²SCAN+rVV10 relaxation of a bulk metal in the DFT code (1 atoms): 10 s on 8 vCPUs (AMD EPYC).", "r²SCAN+rVV10 relaxation of a clean slab (68 atoms): 1,441 s on 16 vCPUs (AMD EPYC).", "search for sites and paths on the learned potential PET-OMat-S v1.0.0 (69 atoms): 834 s on 8 vCPUs (AMD EPYC).", "r²SCAN+rVV10 single points that steer the search in the DFT code, 9 runs (69 atoms): 548 to 1,505 s each on 16 vCPUs (AMD EPYC, AMD EPYC 9755, Intel Xeon, Intel Xeon 6975P-C).", "search for sites and paths on the learned potential PET-OMat-S v1.0.0, corrected to the DFT points so far (69 atoms): 177 s on 16 vCPUs (Intel Xeon).", "search for sites and paths on the learned potential PET-OMat-S v1.0.0, corrected to the DFT points so far, 9 runs (69 atoms): 99 to 380 s each on 8 vCPUs (AMD EPYC).", "r²SCAN+rVV10 points that settle a minimum, and its search for lower states, in the DFT code, 2 runs (69 atoms): 947 to 1,904 s each on 16 vCPUs (AMD EPYC, Intel Xeon).", "r²SCAN+rVV10 points that settle a saddle, and its search for lower states, in the DFT code, 2 runs (69 atoms): 1,902 to 8,545 s each on 16 vCPUs (AMD EPYC, Intel Xeon).", "r²SCAN+rVV10 single point of a clean slab, with the search for lower states, in the DFT code (68 atoms): 2,912 s on 16 vCPUs (Intel Xeon 6975P-C).", "r²SCAN+rVV10 states of a free atom in the DFT code (1 atoms): 275 s on 8 vCPUs (AMD EPYC).", "r²SCAN+rVV10 single points for the adatom's vibrations in the DFT code, 2 runs (69 atoms): 1,466 to 1,504 s each on 16 vCPUs (AMD EPYC, Intel Xeon).", "PBEsol relaxation of a bulk metal in the DFT code (1 atoms): 7 s on 8 vCPUs (AMD EPYC).", "PBEsol relaxation of a clean slab, 2 runs (68 atoms): 65 to 326 s each on 16 vCPUs (AMD EPYC, Intel Xeon).", "PBEsol single point of a clean slab, with the search for lower states, in the DFT code (68 atoms): 373 s on 16 vCPUs (AMD EPYC 9755).", "PBEsol states of a free atom in the DFT code (1 atoms): 26 s on 8 vCPUs (AMD EPYC).", "PBEsol points that settle a minimum, and its search for lower states, in the DFT code, 2 runs (69 atoms): 377 to 505 s each on 16 vCPUs (Intel Xeon).", "PBEsol points that settle a saddle, and its search for lower states, in the DFT code, 3 runs (69 atoms): 595 to 4,957 s each on 16 vCPUs (Intel Xeon).", "PBEsol single points that steer the search in the DFT code, 2 runs (69 atoms): 110 to 237 s each on 16 vCPUs (AMD EPYC, Intel Xeon).", "RPBE relaxation of a bulk metal in the DFT code (1 atoms): 8 s on 8 vCPUs (AMD EPYC).", "RPBE relaxation of a clean slab, 2 runs (68 atoms): 33 to 529 s each on 16 vCPUs (AMD EPYC, AMD EPYC 9755).", "RPBE single point of a clean slab, with the search for lower states, in the DFT code (68 atoms): 411 s on 16 vCPUs (AMD EPYC).", "RPBE states of a free atom in the DFT code (1 atoms): 30 s on 8 vCPUs (AMD EPYC).", "RPBE points that settle a minimum, and its search for lower states, in the DFT code, 2 runs (69 atoms): 581 to 792 s each on 16 vCPUs (Intel Xeon).", "RPBE points that settle a saddle, and its search for lower states, in the DFT code, 3 runs (69 atoms): 911 to 2,799 s each on 16 vCPUs (AMD EPYC, Intel Xeon).", "RPBE single points that steer the search in the DFT code, 4 runs (69 atoms): 370 to 1,139 s each on 16 vCPUs (Intel Xeon, Intel Xeon Platinum 8488C)."]}